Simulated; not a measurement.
{"material": "amorphous C₈₄H₁₆ at 2.822 g/cm³", "nominal_atomic_percent": {"C": 84.0, "H": 16.0}, "how_its_cells_were_made": "Learned potentials (NEPs) cooled 6 melts of about 112 atoms (starting temperature 4000 K) at 35 to 560 K/ps, at the stated density. Of several coolings of each, the amorphous one of lowest energy was annealed by the learned potential PET-MAD. The amorphous ones were 6 from NEP89. VASP, in r²SCAN+rVV10 without spin, then relaxed each glass's atoms at 0 K. Springs hindered gas molecules from forming while it was hot. The density is an input. So fast a quench leaves far more dangling bonds than a real film has, and the composition may really crystallise or unmix.", "cell": "Number 3 of 6. One cell's values scatter about the glass's.", "atoms_in_the_cell": {"C": 95, "H": 18}, "structure": {"method": "A learned potential's quench, last relaxed in r²SCAN+rVV10 by our DFT code.", "cubic_cell_side_angstrom": 8.803, "positions_angstrom": {"C": [[3.83, 1.73, 2.64], [2.69, 3.7, 6.41], [2.12, 0.3, 4.13], [1.98, 4.17, 1.22], [1.82, 3.63, 8.69], [7.75, 7.15, 6.24], [4.98, 2.81, 8.42], [1.73, 8.14, 6.44], [1.91, 7.81, 4.92], [6.05, 2.59, 3.1], [4.42, 5.46, 6.08], [3.01, 8.62, 7.16], [2.61, 4.39, 7.71], [3.14, 1.11, 4.86], [0.09, 4.83, 5.93], [0.69, 0.9, 4.04], [2.39, 2.2, 6.87], [2.38, 2.24, 8.44], [8.18, 8.68, 5.9], [5.45, 7.88, 6.89], [8.71, 5.05, 3.1], [1.48, 4.31, 5.41], [6.12, 3.88, 2.77], [8.55, 8.54, 4.48], [2.18, 7.59, 0.61], [7.95, 7.64, 2.35], [3.98, 4.17, 5.74], [6.14, 0.35, 3.55], [4.55, 5.85, 2.97], [0.63, 0.35, 6.72], [5.94, 2.49, 7.35], [3.33, 1.14, 6.37], [3.68, 2.63, 1.7], [8.78, 2.73, 7.27], [0.74, 5.87, 2.39], [1.44, 0.73, 1.73], [6.7, 4.4, 8.21], [5.95, 1.02, 4.91], [6.71, 3.58, 6.99], [6.48, 1.06, 1.15], [8.03, 4.05, 0.34], [8.48, 6.24, 5.12], [3.72, 6.29, 6.97], [7.93, 3.45, 6.2], [5.01, 5.09, 0.79], [6.78, 5.86, 8.28], [7.36, 8.28, 3.57], [6.37, 5.23, 4.59], [3.18, 3.93, 2.06], [8.01, 1.61, 8.03], [4.79, 3.68, 4.73], [1.54, 5.47, 1.32], [2.16, 6.3, 0.29], [3.83, 2.1, 0.31], [0.41, 3.71, 3.25], [0.39, 1.32, 2.61], [0.56, 7.26, 2.69], [4.91, 8.32, 3.15], [6.26, 7.01, 6.2], [4.09, 7.62, 7.0], [2.78, 8.76, 8.7], [8.03, 6.4, 7.65], [5.26, 2.34, 4.38], [7.91, 2.33, 5.22], [1.66, 1.01, 0.2], [7.17, 1.08, 5.8], [5.71, 5.88, 5.64], [7.47, 1.79, 0.56], [5.55, 0.07, 0.44], [0.58, 2.07, 4.98], [4.13, 5.08, 1.82], [8.09, 2.87, 1.21], [6.15, 8.79, 7.82], [3.9, 0.34, 2.21], [7.6, 5.76, 3.98], [3.91, 1.83, 4.05], [0.6, 7.32, 4.34], [0.34, 0.56, 8.2], [0.99, 1.85, 6.42], [4.06, 0.57, 0.63], [6.72, 1.26, 7.21], [6.97, 6.9, 3.15], [5.38, 4.69, 3.73], [2.49, 0.1, 2.63], [0.06, 2.72, 2.32], [0.21, 5.26, 7.33], [1.08, 3.34, 4.39], [5.39, 7.4, 1.05], [6.31, 1.39, 2.53], [2.83, 5.7, 7.92], [5.48, 7.05, 2.59], [5.42, 4.01, 0.03], [5.85, 6.22, 0.38], [1.56, 8.04, 1.88], [0.35, 3.93, 8.15]], "H": [[1.97, 5.18, 4.96], [1.4, 7.23, 6.9], [8.79, 8.5, 8.73], [2.89, 3.94, 3.12], [1.13, 5.78, 7.36], [4.31, 7.27, 0.96], [7.48, 2.6, 4.28], [6.77, 4.35, 2.07], [4.34, 1.48, 6.58], [3.74, 6.17, 3.63], [8.14, 4.95, 0.93], [4.36, 8.09, 4.06], [7.05, 8.23, 8.05], [8.29, 0.82, 2.34], [5.2, 0.44, 5.41], [2.73, 7.11, 4.82], [7.72, 7.94, 1.34], [8.55, 7.03, 8.36]]}}, "density": {"method": "It's an input.", "g_per_cm3": 2.82}, "pressure": {"method": "The static pressure at that density, in r²SCAN+rVV10 by our DFT code.", "known_error": "It was within 1.5 GPa of VASP's in 19 films. It depends on the quench, and isn't a prediction of a deposited film's stress.", "caution": "Some of these results are doubtful; see the notes after them.", "gpa": 15.3, "notes_on_the_results": {"caution": ["At this density the quenched network is strongly compressed, so the values below aren't those of a film that is free of stress."]}}, "thermal_conductivity": {"method": "Calculated by the harmonic theory of Allen and Feldman, in r²SCAN+rVV10 without spin, by our plane-wave PAW DFT code. That relaxed the cell's atoms again at its volume, to 0.003 eV/Å, and found its force constants by perturbation theory, at 500 eV and the k-point (¼, ¼, ¼). They were interpolated to 4×4×4 wavevectors. The long-ranged forces of the Born charges are left out in this cell, where the filled and empty levels at that k-point, which may be a defect's, lie within 0.5 eV, and the levels there are smeared by 0.05 eV. A mode's diffusivity sums its couplings to the others by the heat flux, and we gave that sum's delta function a Gaussian's standard deviation of 2.9 meV, which is four spacings of the lower half of the modes. The modes have Bose–Einstein statistics, and the structure is frozen at every temperature. Anharmonicity, the long free paths of sound waves, any electrons' heat and a film's interfaces are left out.", "known_error": "It failed its check, and can read far too low. For 17 films of silicon nitride, silicon and carbon at room temperature, it gave a median 0.7 of the measured value, and 0.4 to 1.0 for eight in ten. It told them apart no better than one constant does. Hydrogenated silicon came out at a third of the measured value, and a bulk diamond-like carbon at under a tenth. Three carbon films read 0.8 to 1.5 at room temperature, and 0.4 to 0.9 at 100 K.", "cautions": ["Some of these results are doubtful; see the notes after them."], "at_300_k_w_per_m_k": 1.88, "along_x_y_and_z_at_300_k_w_per_m_k": [1.66, 2.0, 1.97], "by_temperature_w_per_m_k": {"100 K": 0.428, "150 K": 0.813, "200 K": 1.21, "250 K": 1.56, "300 K": 1.88, "400 K": 2.35, "500 K": 2.67, "600 K": 2.89}, "notes_on_the_results": {"cautions": ["In this cell, halving or doubling the Gaussian changes the value at 300 K by 14%.", "In this cell, halving or doubling the Gaussian changes the value at 100 K by 43%."]}}, "run_times": ["r²SCAN+rVV10 relaxation, perturbation theory and Allen–Feldman sums in our DFT code (113 atoms): 288 s on 16 vCPUs (AMD EPYC)."]}